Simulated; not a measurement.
{"molecule": "InMe2(NEtMe)", "what": "The cross section and rate for the ionisation of (ethylmethylamido)dimethylindium by electrons, with its polarisability, in the gas", "formula": "C5H14InN", "ligands": {"Me": "methyl", "NEtMe": "ethylmethylamido"}, "about": "Each species is calculated as one molecule in vacuum, in its lowest form found. Molecules are chosen to fill series, and some have never been made.", "series": ["The ions of MMe2(NEtMe), in the gas", "The ions of In(NEtMe)X2, in the gas", "The ions of InMe2X, in the gas", "The ions of InMe₃₋ₙ(NEtMe)ₙ, in the gas"], "method": {"structure": "The lowest form found of the neutral, a singlet, from starts that the learned potential OrbMol-v2 proposed. It was relaxed in ωB97X-D3(BJ), in PySCF.", "cross_section": "The binary-encounter-Bethe (BEB) model of Kim and Rudd (Phys. Rev. A 50, 3954), a formula with no fitted constant, on the binding and kinetic energies of Hartree–Fock orbitals from PySCF 2.15.1. Those are in def2-TZVP. The level with the largest share (99%) of the orbital that ωB97X-D3(BJ)'s ion lacks is moved to ωB97M-V's vertical ionisation energy, as is any that lies above that, and the others keep Hartree–Fock's energies, which are often too deep. The rates depend strongly on those levels, so they're rougher than the peak. It's the total over all the ions that a collision gives, but leaves out excitation followed by autoionisation. Orbitals of like energies are listed together. Atoms beyond Ne have that basis uncontracted, and SBKJC core potentials, after Huo and Kim (Chem. Phys. Lett. 319, 576). Ionisation from those cores is left out.", "on_G₀W₀'s_levels": "The same sum, on ωB97X-D3(BJ)'s orbitals in that basis, with their binding energies from PySCF's G₀W₀ (density-fitted, by analytic continuation), and with no level moved. Each estimates a band of the photoelectron spectrum, without spin–orbit coupling, though beyond about 20 eV a real band often breaks up into satellites. Levels that DFT puts deeper than 40 eV only keep DFT's energies, and are marked so. A level's make-up is Löwdin's, in the free atoms' orbitals.", "dipole_and_polarisability": "ωB97M-V without its VV10 term, in PySCF, with all electrons in x2c-TZVPPall and diffuse functions. The polarisability is the electronic part alone, from the dipole in small static fields."}, "checks_against_measurements": ["On 13 measured peak cross sections of main-group molecules (etchants, CO2 and halides of Si, Ga, Ge and Sn), BEB on Hartree–Fock's levels is off by a mean of 1.54 Å² (20.6%), and it misses the limits that were set beforehand (20% in values, 50% in their differences, and 85% of those with the right sign). Its mean signed error is -9.8%, and its largest is 3.71 Å². Its differences between related molecules are 38% off, and 10 of the 11 that are clearly not zero have the right sign. On those 13, BEB on G₀W₀'s levels is off by 22.7%, and misses the limits too. On 7 more (alcohols, oxides of nitrogen and C2H2), which are too few to judge, the two are off by 12.5% and 20.6%, or 16.1% and 19.5% with a rough value for SiMe4.", "The rates, and the cross sections away from the peak, aren't checked.", "On 240 measured photoelectron bands up to 20 eV, of 50 small closed-shell molecules with no metal (matched in order), G₀W₀ is off by a mean of 0.24 eV (1.6%) and at most 1.0 eV, which passes the limit of 3% that was set beforehand. On 58 measured first bands of closed shells, many with heavy atoms, G₀W₀ is off by a mean of 0.15 eV (1.3%) and at most 0.5 eV, which passes the limit of 3% that was set beforehand. Radicals' aren't checked.", "On 16 measured polarisabilities (of hydrides, halides, three metallocenes and OsO4), ωB97M-V is off by a mean of 0.31 Å³ (3.6%), which passes the limit of 6% that was set beforehand, as do its trends. It had no case like this one, so this counts as unchecked."], "vertical_ionisation_energy_eV": {"ωB97M-V": 7.4, "PBE0-D3(BJ)": 7.25, "r²SCAN-D4": 7.2, "B2GP-PLYP-D3(BJ)": 7.41, "CCSD(T)": 7.51}, "Hartree–Fock_orbitals_[binding_eV,kinetic_eV,electrons]": [[8.6, 41.5, 2, "moved to the ionisation energy"], [10.0, 31.4, 2], [10.7, 40.6, 2], [12.7, 30.5, 2], [13.2, 30.5, 2], [13.5, 30.7, 2], [14.4, 27.3, 4], [14.7, 25.1, 2], [14.7, 27.5, 6], [15.5, 29.5, 2], [16.5, 28.8, 2], [17.2, 26.3, 2], [21.0, 38.9, 2], [23.9, 40.6, 2], [24.5, 41.7, 4], [26.6, 52.6, 2], [27.3, 118.7, 6], [27.4, 98.3, 2], [27.6, 109.5, 2], [31.7, 47.6, 2], [96.6, 89.6, 6], [143.8, 59.7, 2], [305.2, 436.0, 10], [422.0, 601.9, 2]], "BEB_cross_section_Å²": {"8 eV": 0.134, "10 eV": 0.598, "12 eV": 1.4, "15 eV": 3.1, "20 eV": 7.63, "30 eV": 14.1, "50 eV": 19.6, "70 eV": 20.8, "100 eV": 20.3, "200 eV": 16.3, "500 eV": 9.7, "1000 eV": 5.92}, "its_peak": {"eV": 75, "Å²": 20.9}, "BEB_rate_coefficient_for_Maxwellian_electrons_m³_per_s": {"kT = 2 eV": {"value": 8.4e-16, "with_the_methods'_highest_and_lowest_ionisation_energies": [8e-16, 9.3e-16]}, "kT = 3 eV": {"value": 5.2e-15, "with_the_methods'_highest_and_lowest_ionisation_energies": [5.1e-15, 5.5e-15]}, "kT = 5 eV": {"value": 2.9e-14, "with_the_methods'_highest_and_lowest_ionisation_energies": [2.9e-14, 3e-14]}, "kT = 10 eV": {"value": 1.4e-13, "with_the_methods'_highest_and_lowest_ionisation_energies": [1.4e-13, 1.5e-13]}}, "on_G₀W₀'s_levels": {"G₀W₀_levels_[binding_eV,kinetic_eV,electrons,make-up]": [[7.7, 42.4, 2, "70% N 2p"], [9.5, 32.7, 2, "77% C 2p"], [9.9, 43.0, 2, "35% N 2p, 34% C 2p"], [12.0, 31.8, 2, "51% C 2p, 41% H 1s"], [12.6, 31.0, 4, "58% C 2p, 26% H 1s"], [13.6, 27.7, 6, "58% C 2p, 35% H 1s"], [13.8, 26.1, 4, "59% C 2p, 37% H 1s"], [13.9, 29.9, 2, "53% C 2p, 26% H 1s"], [14.4, 30.1, 2, "57% C 2p, 23% H 1s"], [15.2, 29.9, 2, "55% C 2p, 21% H 1s"], [15.9, 26.9, 2, "51% C 2p, 21% H 1s"], [18.8, 40.2, 2, "31% H 1s, 28% C 2p"], [21.3, 45.6, 4, "40% C 2s, 33% H 1s"], [21.6, 46.0, 2, "41% C 2s, 34% H 1s"], [23.3, 77.7, 2, "47% In 4d, 27% C 2s"], [23.7, 120.6, 4, "99% In 4d"], [23.8, 70.7, 2, "41% In 4d, 31% C 2s"], [23.8, 104.6, 4, "84% In 4d"], [26.9, 47.8, 2, "40% N 2s, 28% C 2s"], [84.4, 89.8, 6, "100% In 4p", "DFT's"], [127.5, 60.5, 2, "99% In 4s", "DFT's"], [279.3, 435.5, 10, "99% C 1s", "DFT's"], [391.1, 601.4, 2, "100% N 1s", "DFT's"]], "BEB_cross_section_Å²": {"8 eV": 0.0588, "10 eV": 0.555, "12 eV": 1.47, "15 eV": 3.81, "20 eV": 8.93, "30 eV": 16.2, "50 eV": 22.0, "70 eV": 23.2, "100 eV": 22.5, "200 eV": 17.9, "500 eV": 10.6, "1000 eV": 6.46}, "its_peak": {"eV": 72, "Å²": 23.2}, "BEB_rate_coefficient_for_Maxwellian_electrons_m³_per_s": {"kT = 2 eV": 8.7e-16, "kT = 3 eV": 5.8e-15, "kT = 5 eV": 3.4e-14, "kT = 10 eV": 1.7e-13}, "agreement": "Its first level, at 7.70 eV, is 4% above ωB97M-V's vertical ionisation energy. Its peak is 11% above that on Hartree–Fock's levels, and its rate at kT = 3 eV is 11% above theirs."}, "in_ωB97M-V": {"dipole_moment_D": 0.76, "mean_polarisability_Å³": 16.7}, "atoms_in_ωB97X-D3(BJ)_Å": "In 0.000 0.000 0.000; C 0.041 -2.113 0.332; H -0.850 -2.466 0.871; H 0.097 -2.642 -0.632; H 0.934 -2.386 0.915; C -1.449 1.516 0.424; H -1.741 2.027 -0.507; H -1.017 2.271 1.098; H -2.354 1.105 0.894; C 3.995 -0.035 -0.395; C 2.764 -0.166 -1.297; N 1.656 0.697 -0.934; C 1.868 2.098 -1.227; H 4.798 -0.719 -0.717; H 4.404 0.988 -0.411; H 3.734 -0.276 0.649; H 2.419 -1.214 -1.272; H 3.067 0.032 -2.348; H 2.701 2.547 -0.651; H 2.095 2.261 -2.301; H 0.963 2.680 -0.991", "run_times": ["ωB97X-D3(BJ) relaxations of a neutral species, with its vibrations, and its single points in four functionals and with spin–orbit coupling, and its ions at that structure, its Hartree–Fock orbitals and its dipole in small fields, in PySCF (21 atoms): 790 s on 8 vCPUs (AMD EPYC).", "ωB97X-D3(BJ) single points of a neutral and its cation, with the neutral's Hartree–Fock orbitals and G0W0 levels, in PySCF (21 atoms): 71 s on 8 vCPUs (AMD EPYC)."]}